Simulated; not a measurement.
{"formula": "BaSrAs", "space_group": "P2_1/m", "property": "magnetic ground state among collinear orders", "method": {"name": "r²SCAN+rVV10", "program": "dft", "known_error": "On metals with no moment on V to Ni or in an f shell in our tests, it told rightly whether a magnet has a net moment or is an antiferromagnet in 4 of 7, gave moments to 7 of 18 that have no magnetic order, and made weak magnets' moments several times too large. Its competing phases and elements may have used any of our builds. Put on one zero, their energies agreed within 0.13 meV per atom in nine of ten, but about one magnetic run in fifty ended in another state."}, "notes": ["The polarisation is averaged over about 0.1 eV."], "caution": "Some of these results are doubtful; see the notes after them.", "values": {"magnetic_order": "ferromagnetic", "kind_of_order_is_decided_in_this_method": false, "net_moment_μB_per_formula_unit": 0.13, "magnetisation_T": 0.01, "spin_polarisation_at_fermi_level_percent": 43, "list_of_orders": [{"order": "parallel spins", "energy_meV_per_magnetic_atom": 0}, {"order": "no moments", "energy_meV_per_magnetic_atom": 39}]}, "structure": {"cell": {"a": 7.79, "b": 4.634, "c": 8.043, "beta": 92.78}, "sites": [["Ba", "2e", 0.2225, 0.25, 0.097], ["Sr", "2e", 0.7951, 0.25, 0.4107], ["As", "2e", 0.0056, 0.25, 0.7461]], "relaxed_in": "r²SCAN+rVV10", "starting_structure": "a calculated one from the Alexandria database"}, "ground_state": {"method": "r²SCAN+rVV10", "program": "dft", "energy_above_hull_meV_per_atom": 92}, "notes_on_the_results": {"notes": ["By their coarse meshes of k-points, the list's energies can be several meV off.", "In a separate calculation of its elastic constants at 0 K, a strain lowered the structure's energy, so it came out mechanically unstable. These values are for it undistorted.", "The magnetic order is undecided, since no order with opposed spins was tried. The values are for parallel spins. The moment lies between the atoms. DFT often gives a metal weak moments that the real one lacks, so this one's may not be real.", "This is the lowest state found from two collinear starts. The list's distances and energies, per Ba, are from rougher runs with fewer k-points, on the structure relaxed from parallel spins. With the two compared states relaxed and with the full k-points, the best other state lies 33 meV per Ba higher. Most of the moment lies outside the spheres of the atoms that count as magnetic, so these energies aren't couplings between those atoms' spins."]}}